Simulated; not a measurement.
{"material": "amorphous Hf₂Nb₂O₉ on GaN", "family": "amorphous insulators on GaN and silicon carbide", "design": {"channel": "GaN", "host": "Hf", "guest": "Nb", "share": 0.5, "nitrogen": 0}, "what": "one cell of amorphous Hf₂Nb₂O₉", "formula": "Hf16Nb16O72", "method": "Quenched from the melt with the learned potential PET-MAD, which also gave the vibrations, and relaxed with its cell in r²SCAN (our DFT code). The gap with vibrations is from one snapshot, so its difference from the gap at rest is noisy. A gap is at Γ. It passes over one filled level for every 20 anions, and up to as many empty ones that are spread over fewer than ten atoms. The number of empty levels that are passed over is 1 in r²SCAN, 1 in HSE06, and in dielectric-dependent PBE0 1 at rest and 0 in the snapshot. So those four gaps may not all end on the same level. With no empty level passed over in each, and the same filled ones, the gaps would be 3.65, 4.70, 5.52 and 5.17 eV. Our DFT code is version 0.2.0, and VASP is version 6.6.1, in our patched build r10. PET-MAD gives forces in two ways, as the gradient of its energy and by a quicker direct prediction, which needn't agree with it. This cell was quenched with the gradient, and the glasses in the method's own check against measurements with the direct forces. The optical permittivity is from r²SCAN in VASP.", "check_against_measurements": {"summary": "Barriers for holes were compared with 18 photoemission values from three groups, mostly of simple oxides on GaN. A change of insulator within one group's values was 0.63 eV off, against 1.03 eV for predicting no change, but among the metal oxides alone it was hardly better than predicting no change. Barriers for electrons failed the same check (1.6 eV off, no better than no change), and oxynitrides, the interface's own dipole and the other properties are unchecked.", "properties": {"barrier for holes": {"bar": "missed, with an error in a change of 0.63 eV, where 0.5 was allowed and predicting no change gives 1.03", "least_change_taken_as_resolved": "0.65 eV"}}, "failed": {"barrier for electrons": "an error in a change of 1.63 eV, against a bar of 0.50 and 1.60 for predicting no change"}}, "known_limit": "Against 12 measured cases on GaN and SiC, ten of this method's conduction edges were within about 0.8 eV, as often high as low. MgO's was about 3 eV too low, and that of an oxide of Al and Ti 1.5 eV too high. So a change in the barrier for electrons between insulators was no better than predicting none.", "caveats": ["By our own rule, a cell is partly crystallised if its cations' strongest Bragg peak is over half a perfect crystal's. Glassy ones have 0.15 to 0.4 of it, and some lie between.", "The hybrid's gaps of these glasses can miss those of real films by about 2 eV either way. Silica's is 9.9 eV against a measured 8.9 (Afanas'ev and Stesmans, 2000), and MgO's barriers on GaN are 2.3 eV for holes and 0.1 for electrons, against a measured 1.2 and 2.8 (Supardan and colleagues, 2019)."], "quench_ps": 13.8, "partly_crystallised": false, "density_g_cm3": 5.933, "optical_permittivity_zz": 3.908, "gap_ev": {"r2scan": 3.826, "hse06": 4.888, "dielectric_dependent_pbe0": 5.712, "dielectric_dependent_pbe0_with_vibrations": 5.169}, "cations": {"Hf": {"anions_around": 6.188, "median_bond_angstrom": 2.088}, "Nb": {"anions_around": 5.188, "median_bond_angstrom": 1.932}}, "largest_force_left_ev_angstrom": 0.053, "structure_from_learned_potential": {"lattice_angstrom": [[11.534, 0.0, 0.0], [0.0, 11.534, 0.0], [0.0, 0.0, 11.534]], "sites_fractional": [["O", 0.9426, 0.2471, 0.0188], ["O", 0.9837, 0.6703, 0.8635], ["O", 0.6223, 0.0745, 0.6159], ["O", 0.3142, 0.806, 0.2024], ["O", 0.2941, 0.5742, 0.1767], ["O", 0.5968, 0.2005, 0.3039], ["O", 0.9851, 0.732, 0.4948], ["O", 0.0535, 0.7749, 0.2433], ["Nb", 0.207, 0.5113, 0.3003], ["O", 0.0694, 0.9488, 0.9483], ["Nb", 0.5655, 0.5623, 0.9105], ["O", 0.419, 0.3214, 0.038], ["O", 0.8081, 0.1334, 0.2427], ["Nb", 0.8773, 0.4209, 0.6738], ["Nb", 0.9904, 0.7094, 0.6633], ["O", 0.8745, 0.4574, 0.85], ["Hf", 0.3658, 0.6851, 0.0622], ["O", 0.0085, 0.8537, 0.7464], ["O", 0.7667, 0.2896, 0.5779], ["O", 0.6214, 0.7917, 0.575], ["Hf", 0.5252, 0.2657, 0.9055], ["Hf", 0.2746, 0.7354, 0.5278], ["Nb", 0.9342, 0.7716, 0.3489], ["O", 0.2613, 0.3984, 0.6306], ["O", 0.3953, 0.5704, 0.9224], ["O", 0.333, 0.9855, 0.3155], ["Hf", 0.8043, 0.3147, 0.9265], ["O", 0.2085, 0.7088, 0.9851], ["O", 0.4298, 0.7184, 0.3998], ["O", 0.5643, 0.8006, 0.2096], ["Hf", 0.4854, 0.5226, 0.4516], ["O", 0.7236, 0.9602, 0.1273], ["O", 0.8673, 0.4736, 0.4925], ["O", 0.1941, 0.1938, 0.5584], ["O", 0.6497, 0.5752, 0.5058], ["O", 0.83, 0.7238, 0.6711], ["Hf", 0.0251, 0.1707, 0.6409], ["O", 0.4632, 0.1032, 0.9073], ["O", 0.8974, 0.9242, 0.3526], ["Hf", 0.8542, 0.5927, 0.9631], ["O", 0.4979, 0.8926, 0.7463], ["O", 0.8876, 0.2672, 0.7654], ["O", 0.8415, 0.4022, 0.2889], ["Nb", 0.3007, 0.3188, 0.5022], ["Nb", 0.4447, 0.8455, 0.3041], ["Hf", 0.3577, 0.4996, 0.7388], ["Hf", 0.9641, 0.0943, 0.312], ["O", 0.3794, 0.5974, 0.5837], ["O", 0.2814, 0.9447, 0.8155], ["O", 0.4616, 0.3743, 0.5313], ["Nb", 0.1165, 0.5985, 0.9231], ["O", 0.5296, 0.9655, 0.3992], ["Nb", 0.6701, 0.1166, 0.1678], ["Nb", 0.6626, 0.8205, 0.0706], ["O", 0.0386, 0.4934, 0.2837], ["O", 0.3837, 0.1497, 0.4742], ["O", 0.6053, 0.4861, 0.3185], ["O", 0.219, 0.1566, 0.0292], ["O", 0.5514, 0.6629, 0.0433], ["O", 0.9886, 0.5476, 0.676], ["O", 0.0538, 0.024, 0.1646], ["O", 0.2029, 0.6245, 0.4073], ["Nb", 0.7451, 0.1668, 0.6703], ["Hf", 0.1728, 0.9085, 0.2593], ["O", 0.6315, 0.416, 0.9366], ["O", 0.3428, 0.2165, 0.2564], ["O", 0.023, 0.533, 0.0396], ["O", 0.3571, 0.9, 0.5583], ["O", 0.7954, 0.728, 0.0606], ["Hf", 0.5334, 0.9298, 0.5801], ["O", 0.524, 0.5911, 0.7507], ["O", 0.201, 0.5067, 0.8261], ["O", 0.1883, 0.8538, 0.4245], ["O", 0.9608, 0.18, 0.4626], ["O", 0.0747, 0.1221, 0.8153], ["O", 0.7074, 0.6381, 0.8646], ["O", 0.6735, 0.2155, 0.0406], ["Nb", 0.7536, 0.518, 0.3718], ["O", 0.1629, 0.3676, 0.4083], ["O", 0.3494, 0.441, 0.3646], ["Hf", 0.2402, 0.0275, 0.4958], ["O", 0.4413, 0.3613, 0.795], ["Nb", 0.2894, 0.2729, 0.1155], ["O", 0.1201, 0.0087, 0.6249], ["O", 0.6796, 0.2221, 0.8201], ["O", 0.8093, 0.6634, 0.3164], ["O", 0.3946, 0.8449, 0.9986], ["O", 0.0131, 0.3401, 0.5946], ["Nb", 0.4394, 0.9445, 0.8825], ["Hf", 0.9683, 0.3925, 0.1525], ["Nb", 0.1212, 0.959, 0.7921], ["Hf", 0.0571, 0.1065, 0.0095], ["O", 0.6072, 0.8858, 0.9396], ["Hf", 0.9847, 0.3531, 0.4172], ["O", 0.8236, 0.445, 0.0603], ["O", 0.1671, 0.7169, 0.6566], ["O", 0.1293, 0.0496, 0.364], ["O", 0.1727, 0.3785, 0.138], ["O", 0.0083, 0.2571, 0.2564], ["Hf", 0.6734, 0.6534, 0.6653], ["O", 0.8751, 0.0743, 0.6545], ["Nb", 0.4622, 0.1169, 0.3257], ["O", 0.5126, 0.043, 0.1805], ["O", 0.7356, 0.4888, 0.684]]}, "structure_after_r2scan": {"lattice_angstrom": [[11.453, 0.153, 0.128], [0.153, 11.422, 0.169], [0.128, 0.169, 11.761]], "sites_fractional": [["O", 0.9425, 0.2398, 0.0166], ["O", 0.9858, 0.6671, 0.8602], ["O", 0.622, 0.0766, 0.6173], ["O", 0.3219, 0.8085, 0.2057], ["O", 0.2888, 0.5726, 0.1811], ["O", 0.5944, 0.2007, 0.2928], ["O", 0.9797, 0.7414, 0.5042], ["O", 0.0575, 0.7788, 0.2568], ["Nb", 0.2061, 0.5184, 0.3113], ["O", 0.0668, 0.9434, 0.9462], ["Nb", 0.5598, 0.5618, 0.9132], ["O", 0.4149, 0.3143, 0.0297], ["O", 0.8119, 0.132, 0.2313], ["Nb", 0.8794, 0.4222, 0.6726], ["Nb", 0.9861, 0.7131, 0.6687], ["O", 0.8734, 0.4547, 0.8461], ["Hf", 0.3611, 0.689, 0.0663], ["O", 0.0022, 0.8564, 0.7483], ["O", 0.7686, 0.2914, 0.5797], ["O", 0.6281, 0.7957, 0.5679], ["Hf", 0.5261, 0.2612, 0.9016], ["Hf", 0.2746, 0.7376, 0.5324], ["Nb", 0.9334, 0.7793, 0.3585], ["O", 0.2615, 0.4022, 0.6319], ["O", 0.3915, 0.5725, 0.9297], ["O", 0.3361, 0.9864, 0.3179], ["Hf", 0.8064, 0.3103, 0.9249], ["O", 0.204, 0.711, 0.9897], ["O", 0.4328, 0.7171, 0.4012], ["O", 0.572, 0.7953, 0.2108], ["Hf", 0.4881, 0.5233, 0.4538], ["O", 0.7249, 0.955, 0.1198], ["O", 0.8687, 0.479, 0.4915], ["O", 0.1966, 0.1946, 0.5599], ["O", 0.6478, 0.5785, 0.5091], ["O", 0.8249, 0.723, 0.6832], ["Hf", 0.0243, 0.17, 0.6422], ["O", 0.4626, 0.1003, 0.8935], ["O", 0.8927, 0.9332, 0.3594], ["Hf", 0.8513, 0.5883, 0.9553], ["O", 0.5017, 0.8838, 0.7427], ["O", 0.8914, 0.2658, 0.762], ["O", 0.8437, 0.4134, 0.2898], ["Nb", 0.3041, 0.3217, 0.5073], ["Nb", 0.4537, 0.8469, 0.306], ["Hf", 0.3558, 0.5011, 0.7394], ["Hf", 0.9651, 0.0982, 0.3144], ["O", 0.3827, 0.5979, 0.5864], ["O", 0.2817, 0.9387, 0.8114], ["O", 0.4652, 0.3694, 0.5327], ["Nb", 0.1181, 0.5992, 0.928], ["O", 0.5332, 0.9635, 0.3991], ["Nb", 0.6729, 0.1115, 0.1638], ["Nb", 0.6617, 0.8166, 0.0666], ["O", 0.0444, 0.4931, 0.2775], ["O", 0.3859, 0.1485, 0.4698], ["O", 0.6078, 0.4939, 0.3233], ["O", 0.2236, 0.1419, 0.0283], ["O", 0.5471, 0.6633, 0.0435], ["O", 0.9885, 0.5473, 0.6739], ["O", 0.0576, 0.0227, 0.1675], ["O", 0.1986, 0.6282, 0.4175], ["Nb", 0.7439, 0.1663, 0.6709], ["Hf", 0.1777, 0.9101, 0.2644], ["O", 0.629, 0.4121, 0.9341], ["O", 0.3386, 0.2192, 0.2504], ["O", 0.0167, 0.5364, 0.0401], ["O", 0.3583, 0.8999, 0.5589], ["O", 0.795, 0.7223, 0.055], ["Hf", 0.5349, 0.9336, 0.5784], ["O", 0.5187, 0.5955, 0.7557], ["O", 0.2022, 0.5047, 0.8324], ["O", 0.1897, 0.8567, 0.4288], ["O", 0.9606, 0.1813, 0.4617], ["O", 0.0775, 0.1197, 0.8122], ["O", 0.7014, 0.6377, 0.8655], ["O", 0.6718, 0.2086, 0.0351], ["Nb", 0.7547, 0.5271, 0.3759], ["O", 0.1643, 0.3692, 0.4101], ["O", 0.3513, 0.4451, 0.3735], ["Hf", 0.2403, 0.029, 0.4946], ["O", 0.443, 0.3619, 0.7925], ["Nb", 0.2837, 0.2653, 0.1063], ["O", 0.1208, 0.0072, 0.6251], ["O", 0.6839, 0.2193, 0.8202], ["O", 0.8103, 0.6751, 0.3226], ["O", 0.3901, 0.8485, 0.9975], ["O", 0.0127, 0.3403, 0.5894], ["Nb", 0.4403, 0.9406, 0.8753], ["Hf", 0.9673, 0.3937, 0.1506], ["Nb", 0.12, 0.9552, 0.7912], ["Hf", 0.0594, 0.0984, 0.0101], ["O", 0.6058, 0.8846, 0.937], ["Hf", 0.9854, 0.3549, 0.4151], ["O", 0.8216, 0.4393, 0.0547], ["O", 0.1671, 0.7178, 0.6614], ["O", 0.1311, 0.0537, 0.3629], ["O", 0.1612, 0.3692, 0.1134], ["O", 0.0089, 0.2598, 0.2577], ["Hf", 0.6675, 0.655, 0.6668], ["O", 0.8765, 0.0724, 0.655], ["Nb", 0.4593, 0.1199, 0.3206], ["O", 0.5154, 0.0354, 0.1856], ["O", 0.7339, 0.4898, 0.6842]]}, "run_times": ["r²SCAN and HSE06 on the channel's crystal in our DFT code (4 atoms): 11 s on 16 vCPUs (Intel Xeon).", "melt and quench of the insulator on the channel with PET-MAD, 10 runs (281 atoms): 867 to 1,239 s each on 16 vCPUs (AMD EPYC, Intel Xeon).", "r²SCAN relaxation of the stack in our DFT code, 10 runs (371 atoms): 460 to 1,117 s each on 16 vCPUs (AMD EPYC, Intel Xeon).", "melt, quench and vibrations of the glass with PET-MAD, on its energy's gradient, 6 runs (104 atoms): 3,554 to 3,708 s each on 4 vCPUs (AMD EPYC).", "r²SCAN relaxation of the glass in our DFT code, 6 runs (104 atoms): 164 to 990 s each on 16 vCPUs (AMD EPYC, Intel Xeon).", "levels of the glass in our DFT code, once with HSE06 and twice with dielectric-dependent PBE0, 6 runs (104 atoms): 339 to 436 s each on 16 vCPUs (AMD EPYC)."]}